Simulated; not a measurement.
{"formula": "KCuPuBr6", "space_group": "C2/c", "property": "electric field gradients and quadrupole couplings", "method": {"name": "r²SCAN+U+rVV10 (U = 3 eV on Cu)", "program": "dft", "known_error": "In our tests on 74 crystals, none a known magnet or with a U, 83 quadrupole couplings lay typically 10% from the measured ones, but small ones can be far off, and in four salts with nearly degenerate d orbitals Fe's Mössbauer splittings were mostly 1.6 to 3 times too large."}, "notes": ["The gradients are for atoms at rest. Vzz is the tensor's principal value of largest size. A coupling is the size of eQVzz/h, for the isotope's tabulated quadrupole moment Q (Stone, IAEA, INDC(NDS)-0833, 2021). A site's number counts its element's sites in the structure's order.", "Spin–orbit coupling is left out, which can move the gradients at and beside Pu. In our tests it moved some heavy elements' by next to nothing, and Bi's in Bi₂Se₃ by over half.", "The gradients are those of the magnetic state, whose order, uneven filling of the orbitals or slight distortion can give a site a gradient or an asymmetry that the structure's symmetry forbids. Where it makes a site's atoms differ, the largest is given. An NQR line leaves out the hyperfine field of that order, which would split it.", "The remaining notes are on the crystal's structure and ground state.", "A partly filled 5f shell has several states in r²SCAN, and a calculation can end in one that is up to 0.1 eV per atom above the lowest, with another gap and another ranking of the magnetic orders. An order of the 5f electrons can distort a crystal far more here than it really does: in our tests it strained a cubic one by 3.5%.", "The ground state's two gaps alone don't show whether spin–orbit coupling has inverted the bands.", "r²SCAN+U+rVV10 can choose the wrong magnetic order, or give one to a crystal that really has none."], "caution": "Some of these results are doubtful; see the notes after them.", "values": {"sites": {"K": {"Vzz_1e21_V_per_m2": -0.51, "asymmetry": 0.95, "isotope": "39K", "quadrupole_coupling_size_MHz": 0.746, "highest_NQR_line_MHz": 0.425}, "Cu": {"Vzz_1e21_V_per_m2": 3.96, "asymmetry": 0.21, "Vzz_axis": "towards a neighbouring Br", "isotope": "63Cu", "quadrupole_coupling_size_MHz": 21.1, "highest_NQR_line_MHz": 10.6}, "Pu": {"Vzz_1e21_V_per_m2": null}, "Br1": {"Vzz_1e21_V_per_m2": -10.9, "asymmetry": 0.55, "isotope": "79Br", "quadrupole_coupling_size_MHz": 81.7, "highest_NQR_line_MHz": 42.9}, "Br2": {"Vzz_1e21_V_per_m2": -8.63, "asymmetry": 0.77, "isotope": "79Br", "quadrupole_coupling_size_MHz": 64.4, "highest_NQR_line_MHz": 35.3}, "Br3": {"Vzz_1e21_V_per_m2": -15.0, "asymmetry": 0.46, "isotope": "79Br", "quadrupole_coupling_size_MHz": 112, "highest_NQR_line_MHz": 57.9}}}, "structure": {"cell": {"a": 6.782, "b": 12.486, "c": 13.975, "beta": 92.64}, "sites": [["K", "4a", 0, 0, 0], ["Cu", "4e", 0, 0.3307, 0.25], ["Pu", "4e", 0, 0.6655, 0.25], ["Br", "8f", 0.1377, 0.4974, 0.1409], ["Br", "8f", 0.1704, 0.1951, 0.1267], ["Br", "8f", 0.1906, 0.1783, 0.6433]], "relaxed_in": "r²SCAN+U+rVV10 (U = 3 eV on Cu)", "starting_structure": "a calculated one from the Alexandria database"}, "ground_state": {"method": "r²SCAN+U+rVV10", "program": "dft", "energy_above_hull_meV_per_atom": 63, "magnetic_order": "ferromagnetic", "kind_of_order_is_decided_in_this_method": false}, "notes_on_the_results": {"notes": ["In 10²¹ V/m², Vzz comes out as +7.63 (asymmetry 0.18) at Pu. That isn't given as a value, since the f shell may be partly filled, and this calculation can't be relied on for which of its orbitals are filled.", "By Löwdin's projections, Cu's d orbitals hold 9.79 electrons, and dxy + dx²−y² − (dxz + dyz)/2 − dz² is +0.17, with z along the axis of Vzz. These counts move charge from anions to cations, so they compare only between sites with like neighbours, and to about 0.03 electron. A positive imbalance makes Vzz more positive, but uneven p orbitals, which aren't counted, often outweigh it.", "At K, Br1, Br2 and Br3, a coarser mesh of k-points may change the gradient by up to a quarter, or by 0.04 × 10²¹ V/m² where it is small.", "Where the asymmetry is near 1, Vzz's sign and axis say little.", "The remaining notes are on the crystal's structure and ground state.", "The crystal's relaxation began in space group P-31c with 18 atoms in the primitive cell, and didn't keep that symmetry.", "The ground state's moments on plutonium are the spins alone, without the orbital moments that spin–orbit coupling brings. The real moments on plutonium, and their order, may be quite different, or they may vanish.", "The magnetic order is undecided, since the lowest states are too close to rank with confidence.", "The ground state's Fermi level lies about 0.2 eV above a gap of about 0.3 eV, with 2 electrons between them for every 18 atoms. r²SCAN puts the filled 5f levels of plutonium too high and the empty ones too low, which can close a gap, and then makes its magnetic order unreliable.", "The crystal comes out as a metal with its U, which suits insulators: a U favours moments, and an order of charges or orbitals that would open a gap can be missed."]}, "run_times": {"this_property": ["r²SCAN+U+rVV10 single point with electric field gradients, 2 runs (36 atoms, spin-polarised): 4.2 min (54 k-points) and 7.2 min (90 k-points) on 16 vCPUs (AMD EPYC).", "r²SCAN+U+rVV10 single point (36 atoms, 84 k-points, spin-polarised): 8.5 min on 16 vCPUs (AMD EPYC).", "Together these used 5.3 vCPU-hours."]}}